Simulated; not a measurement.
{"material": "amorphous Mg₅₀Si₅₀ oxynitride with 20% N", "family": "silicate glasses and oxynitrides", "design": {"base": "Si", "second": "Mg", "second_percent": 50, "third": null, "third_percent": 0, "fourth": null, "fourth_percent": 0, "nitrogen": 20}, "nominal_atomic_percent": {"Mg": 21.15, "N": 11.54, "O": 46.15, "Si": 21.15}, "method": "One cell of this glass, which learned potentials quenched from the melt and DFT then relaxed. One cell's values scatter about the glass's. Springs kept the hot anions from pairing. So fast a quench leaves more disorder than a real glass has, and the composition may really crystallise or unmix. VASP then calculated the cells in r²SCAN+rVV10 at one k-point, without spin. A cell counts as relaxed if no force is over 0.15 eV/Å. A learned potential proposes how the ions follow a strain or a field, and directions in which it slides are pinned. That can leave one cell's modulus a fifth too high. The moduli are Voigt's averages, an upper bound. Neighbours are counted within 1.32 times the cation's usual distance to its three nearest anions, and their means are over the cations. The mean bond length averages each kind of bond's median. The formation energy is from the elements' crystals and molecules, whose runs had their own cutoff and k-meshes, with no correction. The electrons' responses are plain r²SCAN's. The spectrum is of independent electrons on a finer mesh, with the empty bands raised by HSE06's shift. Tauc's line is fitted where α is 30,000 to 200,000 per cm, and no gap is given where it ends well below the cells' lowest transitions. The index is at 633 nm, from ε∞ in a finite field, with that spectrum's dispersion.", "check_against_measurements": {"summary": "Against measurements on dense films and bulk glasses of oxides and oxynitrides, this method's mean error, and its root-mean-square error in a change, were: density 1% low and 5% (45 cases); Young's modulus 18% low and 21% (29 cases); index 1% high and 3% (34 cases); dielectric constant κ 3% low and 37% (76 cases); Tauc gap 13% low and 23% (31 cases, and 1 with no value). Over amorphous materials of all sorts, they were 1% high and 2% for 50 bond lengths, and 1% high and 13% for 53 coordination numbers. No formation energy or thermal conductivity was compared.", "properties": {"density": {"bar": "met", "least_change_taken_as_resolved": "12%"}, "Young's modulus": {"bar": "missed, with an error in a change of 21% (23% among films), against a bar of 11% and 64% for predicting no change", "least_change_taken_as_resolved": "26%"}, "refractive index": {"bar": "missed, with an error in a change of 4.1% among films, against a bar of 3.5% and 19% for predicting no change", "least_change_taken_as_resolved": "7%"}, "dielectric constant κ": {"bar": "missed, with an error in a change of 37% (45% among films), against a bar of 15% and 90% for predicting no change", "least_change_taken_as_resolved": "45%"}, "Tauc gap": {"bar": "missed, with an error in a change of 23%, against a bar of 9% and 39% for predicting no change", "least_change_taken_as_resolved": "26%"}, "mean bond length": {"bar": "missed, with an error in a change of 2.7% among films, against a bar of 2% and 22% for predicting no change", "least_change_taken_as_resolved": "4%"}, "mean coordination number": {"bar": "missed, with an error in a change of 13% (15% among films), against a bar of 10% and 69% for predicting no change", "least_change_taken_as_resolved": "17%"}}}, "atoms_in_the_cell": {"Mg": 22, "N": 12, "O": 48, "Si": 22}, "density_g_per_cm3": 2.84, "youngs_modulus_gpa": 114.02, "mean_coordination": 4.386, "mean_bond_length_angstrom": 1.871, "formation_energy_ev_per_atom": -2.582, "static_dielectric_constant": 7.668, "refractive_index": 1.679, "tauc_gap_ev": 5.399, "bulk_modulus_gpa": 76.003, "shear_modulus_gpa": 45.609, "electronic_dielectric_constant": 2.769, "hse06_gap_between_levels_at_gamma_ev": 4.409, "failures": [], "structure_from_the_learned_potential": {"cubic_cell_side_angstrom": 10.705, "positions_angstrom": {"Mg": [[6.334, 6.976, 4.302], [3.683, 3.071, 5.689], [3.347, 8.911, 4.514], [6.899, 6.5, 0.93], [0.721, 6.631, 10.128], [9.884, 9.282, 8.259], [8.229, 1.416, 8.966], [1.421, 8.42, 2.611], [2.247, 8.362, 7.493], [4.944, 10.139, 9.082], [10.506, 4.055, 0.653], [4.049, 8.464, 1.371], [6.251, 4.357, 5.741], [5.864, 0.778, 1.091], [6.317, 1.303, 3.902], [2.186, 0.563, 3.22], [9.684, 2.943, 6.927], [7.083, 7.735, 7.516], [4.806, 2.485, 8.787], [8.162, 3.782, 2.937], [9.27, 1.009, 1.62], [0.98, 3.283, 3.775]], "N": [[8.597, 9.66, 1.636], [7.38, 6.217, 8.947], [2.886, 2.599, 3.928], [10.117, 7.218, 2.658], [5.698, 4.244, 7.8], [2.991, 9.897, 0.072], [0.509, 8.605, 0.756], [6.749, 0.046, 5.609], [8.458, 7.692, 0.188], [9.715, 0.093, 5.244], [8.374, 4.518, 6.883], [3.585, 4.345, 1.71]], "O": [[5.324, 2.291, 2.493], [5.502, 3.646, 10.608], [5.248, 8.469, 4.961], [1.305, 9.566, 4.3], [2.045, 1.725, 9.858], [6.598, 7.769, 2.471], [3.207, 9.586, 2.752], [10.408, 1.988, 0.32], [8.36, 1.83, 3.458], [2.834, 7.049, 2.144], [9.976, 5.715, 4.913], [0.555, 9.117, 6.844], [3.51, 1.989, 7.288], [3.134, 10.105, 7.992], [6.033, 1.117, 8.108], [1.588, 0.666, 6.096], [5.029, 6.33, 0.491], [2.77, 7.435, 5.745], [10.32, 2.782, 5.109], [7.518, 6.812, 5.866], [8.154, 1.795, 7.001], [0.172, 1.34, 3.062], [5.836, 2.455, 5.586], [8.02, 8.971, 4.233], [8.539, 10.226, 9.557], [1.346, 5.303, 0.742], [9.983, 7.408, 8.741], [10.015, 4.319, 2.614], [0.546, 10.406, 9.506], [7.764, 3.483, 9.357], [4.056, 10.553, 5.698], [7.496, 1.863, 0.558], [7.531, 4.522, 1.229], [3.61, 4.828, 9.52], [2.969, 1.58, 1.573], [4.892, 5.695, 4.997], [9.784, 5.385, 10.193], [4.597, 1.169, 10.267], [10.308, 1.933, 8.473], [5.655, 9.115, 7.512], [4.442, 6.691, 7.57], [8.429, 9.117, 6.944], [6.299, 10.458, 2.711], [1.894, 7.952, 9.321], [3.257, 4.81, 6.751], [1.409, 5.29, 3.4], [7.524, 4.918, 4.321], [6.228, 9.611, 10.697]], "Si": [[9.78, 1.5, 4.279], [8.488, 5.556, 5.56], [8.892, 6.593, 9.588], [3.021, 0.52, 6.869], [10.458, 5.769, 3.335], [3.819, 6.278, 6.047], [2.33, 5.532, 2.004], [8.287, 9.887, 5.565], [7.331, 4.69, 8.225], [1.526, 9.238, 10.274], [5.457, 9.661, 6.013], [4.31, 5.135, 8.082], [4.431, 4.866, 0.293], [7.321, 9.218, 2.784], [3.76, 2.782, 2.508], [7.104, 3.397, 0.167], [0.571, 10.134, 5.624], [7.844, 9.351, 0.017], [6.653, 1.438, 6.642], [3.091, 0.859, 0.094], [9.705, 8.204, 1.373], [0.454, 1.362, 9.696]]}}, "structure_relaxed_by_dft": {"cubic_cell_side_angstrom": 10.689, "positions_angstrom": {"Mg": [[6.323, 6.944, 4.287], [3.681, 3.067, 5.677], [3.34, 8.89, 4.491], [6.887, 6.491, 0.911], [0.733, 6.614, 10.106], [9.879, 9.271, 8.247], [8.222, 1.416, 8.95], [1.422, 8.421, 2.603], [2.246, 8.342, 7.474], [4.938, 10.124, 9.064], [10.495, 4.048, 0.66], [4.044, 8.463, 1.37], [6.256, 4.342, 5.733], [5.85, 0.779, 1.094], [6.297, 1.299, 3.891], [2.187, 0.567, 3.217], [9.662, 2.951, 6.921], [7.063, 7.726, 7.525], [4.795, 2.481, 8.771], [8.14, 3.788, 2.936], [9.262, 1.009, 1.621], [0.98, 3.272, 3.776]], "N": [[8.586, 9.643, 1.637], [7.365, 6.208, 8.946], [2.881, 2.583, 3.922], [10.106, 7.211, 2.662], [5.674, 4.234, 7.789], [2.993, 9.884, 0.067], [0.513, 8.589, 0.747], [6.738, 0.037, 5.592], [8.454, 7.679, 0.186], [9.697, 0.087, 5.234], [8.334, 4.508, 6.866], [3.589, 4.349, 1.72]], "O": [[5.323, 2.289, 2.481], [5.487, 3.64, 10.587], [5.232, 8.44, 4.946], [1.306, 9.546, 4.287], [2.053, 1.731, 9.833], [6.589, 7.749, 2.457], [3.221, 9.597, 2.743], [10.403, 1.985, 0.327], [8.34, 1.832, 3.454], [2.84, 7.051, 2.168], [9.967, 5.717, 4.926], [0.556, 9.099, 6.834], [3.506, 1.993, 7.279], [3.123, 10.088, 7.98], [6.024, 1.113, 8.1], [1.581, 0.67, 6.075], [5.017, 6.331, 0.474], [2.749, 7.422, 5.717], [10.301, 2.782, 5.106], [7.487, 6.812, 5.874], [8.149, 1.78, 6.983], [0.17, 1.331, 3.058], [5.825, 2.442, 5.573], [8.004, 8.944, 4.229], [8.535, 10.217, 9.548], [1.345, 5.306, 0.766], [9.981, 7.398, 8.727], [10.002, 4.312, 2.621], [0.55, 10.393, 9.485], [7.744, 3.47, 9.34], [4.046, 10.534, 5.688], [7.489, 1.854, 0.564], [7.52, 4.522, 1.224], [3.586, 4.825, 9.507], [2.964, 1.587, 1.564], [4.879, 5.667, 4.986], [9.778, 5.369, 10.172], [4.602, 1.166, 10.25], [10.29, 1.937, 8.462], [5.641, 9.101, 7.497], [4.427, 6.692, 7.551], [8.418, 9.098, 6.948], [6.288, 10.438, 2.709], [1.903, 7.932, 9.301], [3.23, 4.808, 6.75], [1.415, 5.281, 3.419], [7.512, 4.941, 4.306], [6.221, 9.593, 10.678]], "Si": [[9.759, 1.498, 4.278], [8.473, 5.567, 5.563], [8.885, 6.58, 9.567], [3.01, 0.525, 6.858], [10.448, 5.765, 3.346], [3.8, 6.266, 6.026], [2.339, 5.53, 2.025], [8.277, 9.862, 5.561], [7.305, 4.684, 8.214], [1.534, 9.222, 10.251], [5.444, 9.638, 5.993], [4.294, 5.134, 8.071], [4.417, 4.86, 0.292], [7.31, 9.197, 2.779], [3.756, 2.781, 2.507], [7.088, 3.389, 0.168], [0.566, 10.115, 5.611], [7.838, 9.335, 0.018], [6.646, 1.423, 6.63], [3.092, 0.862, 0.091], [9.699, 8.191, 1.374], [0.463, 1.366, 9.679]]}}, "run_times": ["melt and quench on the learned potential PET-MAD-S 1.6 (with VASP's single points, to correct its pressure), 6 runs (104 atoms): 4,289 to 4,578 s each on 4 vCPUs (Intel Xeon).", "r²SCAN+rVV10 relaxation in VASP, 6 runs (104 atoms): 261 to 435 s each on 16 vCPUs (AMD EPYC, Intel Xeon).", "r²SCAN response to a field in VASP, 4 runs (104 atoms): 686 to 1,147 s each on 16 vCPUs (AMD EPYC).", "r²SCAN+rVV10 force constants in VASP, 4 runs (104 atoms): 374 to 498 s each on 16 vCPUs (AMD EPYC, Intel Xeon).", "r²SCAN+rVV10 elastic constants in VASP, 6 runs (104 atoms): 556 to 971 s each on 16 vCPUs (AMD EPYC).", "HSE06 levels in VASP, 4 runs (104 atoms): 77 to 151 s each on 16 vCPUs (AMD EPYC, Intel Xeon).", "r²SCAN optical spectrum in VASP, 4 runs (104 atoms): 385 to 596 s each on 16 vCPUs (AMD EPYC, Intel Xeon)."]}